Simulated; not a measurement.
{"material": "amorphous B₅₇Ca₁₈Si₁₆Al₉ oxide", "family": "silicate glasses and oxynitrides", "design": {"base": "B", "second": "Al", "second_percent": 9, "third": "Si", "third_percent": 16, "fourth": "Ca", "fourth_percent": 18, "nitrogen": 0}, "nominal_atomic_percent": {"Al": 3.61, "B": 22.89, "Ca": 7.23, "O": 59.84, "Si": 6.43}, "method": "The learned potential PET-MAD-S 1.6 cooled 6 melts of about 98 atoms (starting temperature 2700 to 3500 K) at 74 to 95 K/ps, with its pressure corrected to DFT's, to 45% of their starting temperature, and then to 300 K in a few ps. r²SCAN+rVV10 then relaxed each glass's atoms and volume at 0 K. Springs kept the hot anions from pairing. So fast a quench leaves more disorder than a real glass has, and the composition may really crystallise or unmix. VASP then calculated the cells in r²SCAN+rVV10 at one k-point, without spin. A cell counts as relaxed if no force is over 0.15 eV/Å. A learned potential proposes how the ions follow a strain or a field, and directions in which it slides are pinned. That can leave one cell's modulus a fifth too high. The moduli are Voigt's averages, an upper bound. Neighbours are counted within 1.32 times the cation's usual distance to its three nearest anions, and their means are over the cations. The mean bond length averages each kind of bond's median. The formation energy is from the elements' crystals and molecules, whose runs had their own cutoff and k-meshes, with no correction. The electrons' responses are plain r²SCAN's. The spectrum is of independent electrons on a finer mesh, with the empty bands raised by HSE06's shift. Tauc's line is fitted where α is 30,000 to 200,000 per cm, and no gap is given where it ends well below the cells' lowest transitions. The index is at 633 nm, from ε∞ in a finite field, with that spectrum's dispersion.", "check_against_measurements": {"summary": "Against measurements on dense films and bulk glasses of oxides and oxynitrides, this method's mean error, and its root-mean-square error in a change, were: density 1% low and 5% (45 cases); Young's modulus 18% low and 21% (29 cases); index 1% high and 3% (34 cases); dielectric constant κ 3% low and 37% (76 cases); Tauc gap 13% low and 23% (31 cases, and 1 with no value). Over amorphous materials of all sorts, they were 1% high and 2% for 50 bond lengths, and 1% high and 13% for 53 coordination numbers. No formation energy or thermal conductivity was compared.", "properties": {"density": {"bar": "met", "least_change_taken_as_resolved": "12%"}, "Young's modulus": {"bar": "missed, with an error in a change of 21% (23% among films), against a bar of 11% and 64% for predicting no change", "least_change_taken_as_resolved": "26%"}, "refractive index": {"bar": "missed, with an error in a change of 4.1% among films, against a bar of 3.5% and 19% for predicting no change", "least_change_taken_as_resolved": "7%"}, "dielectric constant κ": {"bar": "missed, with an error in a change of 37% (45% among films), against a bar of 15% and 90% for predicting no change", "least_change_taken_as_resolved": "57%"}, "Tauc gap": {"bar": "missed, with an error in a change of 23%, against a bar of 9% and 39% for predicting no change", "least_change_taken_as_resolved": "26%"}, "mean bond length": {"bar": "missed, with an error in a change of 2.7% among films, against a bar of 2% and 22% for predicting no change", "least_change_taken_as_resolved": "4%"}, "mean coordination number": {"bar": "missed, with an error in a change of 13% (15% among films), against a bar of 10% and 69% for predicting no change", "least_change_taken_as_resolved": "17%"}}}, "density_g_per_cm3": {"mean": 2.386, "standard_error": 0.039, "cells": 6}, "youngs_modulus_gpa": {"mean": 52.023, "standard_error": 4.226, "cells": 6}, "refractive_index": {"mean": 1.551, "standard_error": 0.011, "cells": 4}, "static_dielectric_constant": {"mean": 6.196, "standard_error": 0.464, "cells": 4}, "tauc_gap_ev": {"mean": 6.972, "standard_error": 0.088, "cells": 4}, "mean_coordination": {"mean": 4.046, "standard_error": 0.057, "cells": 6}, "mean_bond_length_angstrom": {"mean": 1.777, "standard_error": 0.013, "cells": 6}, "formation_energy_ev_per_atom": {"mean": -2.825, "standard_error": 0.005, "cells": 6}, "reuss_lower_bound_on_youngs_modulus_gpa": 37.578, "neighbours": {"Al": {"O": {"number": 4.524, "median_distance_angstrom": 1.783}}, "B": {"O": {"number": 3.119, "median_distance_angstrom": 1.382}}, "Ca": {"O": {"number": 6.744, "median_distance_angstrom": 2.427}}, "O": {"Al": {"number": 0.269, "median_distance_angstrom": 1.783}, "B": {"number": 1.193, "median_distance_angstrom": 1.382}, "Ca": {"number": 0.822, "median_distance_angstrom": 2.427}, "Si": {"number": 0.433, "median_distance_angstrom": 1.63}}, "Si": {"O": {"number": 4.026, "median_distance_angstrom": 1.63}}}, "spectrum": {"note": "Near and below the gap it includes the defect states that so fast a quench leaves.", "photon_energy_ev": [6.0, 6.5, 7.0, 7.5, 8.0, 8.5, 9.0, 9.5, 10.0], "epsilon_2": [0.001, 0.015, 0.038, 0.11, 0.285, 0.601, 1.145, 1.718, 2.108]}, "notes_on_the_results": {"remarks": ["HSE06's highest filled and lowest empty levels at Γ, which may be a defect's, lie 5.49, 6.43, 5.85, 6.01 eV apart in the cells. It puts the six levels on each side of the gap 1.18 eV further apart, on average, than r²SCAN does.", "Tauc's line is fitted to the cells' mean r²SCAN spectrum of independent electrons, raised by that much, where α is 30,000 to 200,000 cm⁻¹. α first reaches 10,000 cm⁻¹ at 7.10 eV and 100,000 cm⁻¹ at 8.35 eV.", "The cells' own indices are 1.526, 1.540, 1.568, 1.570, and those cells' mean density is 2.350 g/cm³."]}, "run_times": ["melt and quench on the learned potential PET-MAD-S 1.6 (with VASP's single points, to correct its pressure), 6 runs (97 to 100 atoms): 7,394 to 7,625 s each on 4 vCPUs (AMD EPYC).", "r²SCAN+rVV10 relaxation in VASP, 6 runs (97 to 100 atoms): 274 to 1,014 s each on 16 vCPUs (AMD EPYC, Intel Xeon).", "r²SCAN response to a field in VASP, 4 runs (97 to 100 atoms): 822 to 1,621 s each on 16 vCPUs (AMD EPYC, Intel Xeon).", "r²SCAN+rVV10 force constants in VASP, 4 runs (97 to 100 atoms): 524 to 769 s each on 16 vCPUs (AMD EPYC).", "r²SCAN+rVV10 elastic constants in VASP, 6 runs (97 to 100 atoms): 642 to 1,297 s each on 16 vCPUs (AMD EPYC, Intel Xeon).", "HSE06 levels in VASP, 4 runs (97 to 100 atoms): 101 to 149 s each on 16 vCPUs (AMD EPYC, Intel Xeon).", "r²SCAN optical spectrum in VASP, 4 runs (97 to 100 atoms): 420 to 781 s each on 16 vCPUs (AMD EPYC, Intel Xeon).", "r²SCAN response to a field in VASP (again, by damped steps, as the Born charges had missed their sum rule) (100 atoms): 2,201 s on 16 vCPUs (AMD EPYC)."]}